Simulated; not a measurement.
{"material": "amorphous SiO₂/largely crystalline HfO₂ with an oxide layer of 75% V and 25% Dy", "family": "dipole layers between amorphous silica and largely crystalline hafnia", "design": {"dopant": "V", "codopant": "Dy", "share": 25}, "added_cations_1e14_per_cm2": {"Dy": 1.81, "V": 5.44}, "method": "Learned potentials made this structure. NEP89 quenched the two films, and PET-MAD relaxed them, and then, with every mass set to 25 u, melted the middle of the stack at 5000 K, held it at 3200 K for 4.5 ps, cooled it to 1400 K in 9 ps and then to 100 K, and relaxed it. r²SCAN in our DFT code at 500 eV (PAW, Γ point, dipole correction) then relaxed it for up to 12 steps, towards 0.12 eV/Å. Atoms tagged 0 stayed where the potentials put them, and those tagged 2 moved as one body. The undoped stacks' and crystalline oxides' values were calculated beforehand in our DFT code, with the same PAW files. A threshold shift is the vacuum step of a blank, which is the same stack with a layer of HfO₂, less this stack's. The learned potential is poor for open 4f shells, so it melted Y in place of Dy, and only the DFT relaxation tells the two apart. There Dy is trivalent, with its 4f electrons held in the core, so their levels are left out of the gap.", "check_against_measurements": "This method missed its check: for six elements, differences between mean shifts were 0.32 V off, where 0.25 was allowed and predicting no change gives 0.44. That supports a large change's direction, and not its size. The other quantities are unchecked. Measured with Dy alone, in other stacks: about −0.25 V from a 1 nm cap, of which an unknown share reached the interface (Van Elshocht et al., Journal of Vacuum Science and Technology B 27, 209, 2009). No measured shift was compared for V.", "limits": "There is no silicon channel, gate metal or fixed charge, and the layer was put at the interface by hand. The potentials have no explicit long-range electrostatics. PET-MAD's energies favour large dipoles more than r²SCAN's do, so it probably exaggerates differences between layers. The slab's free faces can set its gap. The melt's height is fixed by an assumed volume for each oxide, which the added thickness mostly repeats.", "note": "This is one small glass. Its step scatters from glass to glass by 0.6 to 1.2 V, depending on the layer, so only the mean of many is a prediction. A state's shares are as our DFT code divides it among the atoms, and another division would give other shares.", "caution": "Some of these results are doubtful; see the notes after them.", "zero_of_the_shifts": "The blank only adds HfO₂ to HfO₂, which should shift nothing, yet its vacuum step lies 0.26 ± 0.05 V from that of the stack with no layer, for an unknown cause. So the zero of these shifts is unsure by about that much, and those from the blank were mostly more negative than the measured ones. This layer's mean shift is negative from the blank and positive from the stack with no layer, so the calculation doesn't show which way it moves a threshold.", "threshold_shift_of_all_cells_V": {"mean": -0.246, "standard_error": 0.07, "cells": 124, "mean_from_the_stack_with_no_layer": 0.017}, "r2SCAN": {"vacuum_step_hafnia_less_silica_eV": -1.38, "slab_gap_eV": 2.387, "highest_filled_state_shares": {"O": 0.93, "Si": 0.01, "Hf": 0.05, "V": 0.01, "Dy": 0.01}, "lowest_empty_state_shares": {"O": 0.28, "Si": 0.0, "Hf": 0.03, "V": 0.68, "Dy": 0.01}, "threshold_shift_V": 0.405, "largest_force_left_eV_per_angstrom": 0.1, "dopants": {"Dy": {"effective_coordination_number": 6.0, "oxygen_bond_angstrom": 2.303, "share_of_its_oxygens_on_Si": 0.27, "share_of_its_oxygens_on_Hf": 0.36}, "V": {"effective_coordination_number": 3.64, "oxygen_bond_angstrom": 1.706, "share_of_its_oxygens_on_Si": 0.09, "share_of_its_oxygens_on_Hf": 0.5}}, "Si_O_Si_bridges": 45, "oxygens_on_one_Si": 6, "O_O_bonds": 0}, "structure_from_the_learned_potentials": {"cell_angstrom": [10.5, 10.5, 30.0], "elements": "O O O O O O Si O Si Si Si O O O O O Si Si Si O O O O O O Si Si Si O O O Si O O O O Si O O O O Si O O O O Si Si O O Si Si O O Si O O O O O Si Si Si Si O O O Si O O O Si O O Hf O O Hf O Hf O O O Hf O Hf O O O O Hf O Hf Hf Hf Hf O O O O O O Hf O O O Hf O Hf O O O O Hf O O Hf Hf O O O Hf O O Hf O Hf O O O Hf Hf O O O Hf Hf O O O O Hf O O V V O O V O Dy V O O O Dy O O O O O O O V O O O O V O", "tags": "10111001101101000101001001100010000101111001000010001111001111100101010121112212222122111221211121121122211112112222121221122112211122122111222111111111111111111111111111", "positions_angstrom": [[8.145, 2.561, 10.027], [5.072, 6.774, 6.533], [5.555, 6.068, 10.04], [7.597, 4.707, 11.386], [1.244, 8.219, 11.926], [7.881, 7.636, 6.195], [1.552, 8.604, 6.538], [4.951, 8.575, 10.295], [4.078, 5.382, 9.908], [4.148, 9.952, 6.37], [7.774, 9.551, 11.106], [3.103, 6.31, 10.88], [2.979, 3.093, 6.44], [3.41, 1.796, 12.583], [3.766, 5.393, 8.262], [9.77, 1.144, 8.627], [4.413, 2.364, 6.671], [4.853, 9.913, 11.194], [8.202, 1.289, 9.031], [4.025, 3.849, 10.515], [1.189, 4.68, 8.022], [5.832, 3.13, 6.363], [1.256, 0.275, 12.186], [2.469, 7.542, 7.402], [9.342, 5.638, 5.474], [1.584, 6.749, 11.292], [2.688, 0.37, 12.963], [9.357, 4.074, 5.921], [6.7, 7.83, 8.387], [0.802, 9.751, 7.402], [0.881, 6.761, 9.859], [0.252, 5.694, 8.883], [4.373, 0.968, 5.823], [9.897, 6.681, 7.882], [2.63, 5.498, 5.939], [7.436, 7.98, 10.818], [3.447, 0.871, 8.824], [4.618, 3.656, 15.35], [0.588, 9.775, 9.914], [3.738, 4.347, 13.012], [9.314, 9.976, 19.226], [7.42, 2.819, 6.643], [1.883, 1.278, 8.641], [4.475, 6.36, 14.483], [0.444, 3.66, 5.833], [4.423, 2.023, 8.26], [1.805, 4.212, 6.565], [0.62, 0.262, 8.641], [6.38, 10.162, 11.79], [3.784, 10.035, 7.963], [9.432, 7.019, 6.342], [6.34, 7.835, 6.81], [3.824, 9.702, 12.464], [9.761, 4.72, 9.714], [6.16, 7.559, 9.887], [0.893, 5.728, 12.328], [8.34, 2.939, 5.235], [7.462, 1.465, 7.576], [0.902, 3.74, 14.061], [4.054, 0.534, 10.306], [3.286, 3.294, 11.9], [8.787, 3.901, 10.674], [0.676, 4.134, 12.541], [3.541, 6.37, 6.988], [8.438, 3.956, 7.319], [7.766, 10.411, 9.718], [2.795, 9.296, 5.665], [4.728, 4.81, 14.222], [5.598, 9.187, 6.245], [9.27, 9.621, 11.792], [0.24, 7.899, 5.799], [0.405, 9.582, 11.499], [7.779, 3.125, 22.747], [2.181, 7.219, 15.943], [7.708, 6.784, 20.632], [0.803, 5.869, 17.929], [7.779, 10.126, 22.747], [3.941, 1.371, 23.244], [6.182, 3.218, 19.427], [1.275, 6.62, 24.339], [7.823, 1.373, 24.704], [10.307, 6.622, 22.945], [10.306, 3.122, 22.947], [2.439, 3.143, 20.566], [2.57, 4.871, 24.715], [1.276, 3.12, 24.34], [1.079, 8.281, 20.222], [8.998, 2.957, 19.215], [9.05, 1.317, 21.094], [7.822, 4.873, 24.702], [6.53, 3.12, 24.334], [8.954, 8.411, 21.144], [9.193, 4.871, 23.231], [7.625, 2.953, 20.65], [10.076, 4.699, 19.126], [7.736, 10.162, 20.645], [0.129, 1.371, 24.76], [5.363, 9.624, 15.264], [4.246, 10.055, 19.392], [5.383, 1.37, 24.765], [3.76, 1.452, 21.069], [6.46, 1.234, 21.069], [1.276, 10.12, 24.34], [0.129, 4.872, 24.761], [2.529, 6.624, 22.758], [3.506, 4.894, 21.092], [3.656, 2.886, 16.88], [8.607, 4.885, 20.917], [0.165, 2.668, 15.53], [10.305, 10.12, 22.948], [3.316, 9.376, 16.73], [8.486, 6.11, 13.54], [5.054, 10.121, 22.952], [6.53, 6.62, 24.333], [2.57, 1.374, 24.716], [5.382, 8.37, 24.765], [2.556, 10.213, 20.489], [9.193, 1.371, 23.232], [1.527, 0.161, 18.802], [2.528, 3.125, 22.756], [7.78, 6.624, 22.747], [2.331, 6.521, 20.695], [4.842, 1.187, 17.266], [2.57, 8.373, 24.713], [3.942, 8.37, 23.242], [6.48, 8.606, 20.647], [4.977, 7.995, 19.438], [5.383, 4.87, 24.765], [7.822, 8.372, 24.701], [10.479, 0.916, 14.934], [10.472, 1.404, 19.472], [5.179, 1.488, 19.45], [0.128, 8.369, 24.762], [5.054, 3.12, 22.952], [6.072, 6.343, 19.691], [6.53, 10.119, 24.334], [9.193, 8.37, 23.231], [8.072, 9.966, 16.416], [7.03, 4.926, 16.626], [0.21, 8.535, 17.66], [5.054, 6.62, 22.95], [3.941, 4.87, 23.243], [2.528, 10.127, 22.757], [3.61, 2.801, 18.934], [8.212, 0.686, 17.398], [7.91, 4.691, 13.187], [7.045, 0.467, 18.78], [3.589, 8.257, 21.091], [8.035, 3.758, 16.269], [9.204, 6.81, 19.16], [3.675, 8.325, 14.615], [10.158, 8.367, 19.184], [5.705, 8.633, 17.698], [3.055, 4.832, 17.046], [1.298, 1.392, 20.989], [1.216, 10.364, 16.453], [6.269, 4.62, 13.656], [2.492, 10.328, 14.457], [0.981, 3.162, 19.102], [1.934, 2.116, 16.371], [3.198, 6.943, 18.817], [1.705, 3.408, 11.529], [9.957, 1.186, 17.414], [2.31, 6.293, 17.336], [7.473, 2.12, 16.658], [0.908, 5.137, 20.612], [9.653, 3.656, 12.091], [8.598, 3.58, 14.588], [4.909, 9.907, 16.831], [9.624, 4.004, 16.978]]}, "structure_after_r2SCAN": {"cell_angstrom": [10.5, 10.5, 30.0], "elements": "O O O O O O Si O Si Si Si O O O O O Si Si Si O O O O O O Si Si Si O O O Si O O O O Si O O O O Si O O O O Si Si O O Si Si O O Si O O O O O Si Si Si Si O O O Si O O O Si O O Hf O O Hf O Hf O O O Hf O Hf O O O O Hf O Hf Hf Hf Hf O O O O O O Hf O O O Hf O Hf O O O O Hf O O Hf Hf O O O Hf O O Hf O Hf O O O Hf Hf O O O Hf Hf O O O O Hf O O V V O O V O Dy V O O O Dy O O O O O O O V O O O O V O", "tags": "10111001101101000101001001100010000101111001000010001111001111100101010121112212222122111221211121121122211112112222121221122112211122122111222111111111111111111111111111", "positions_angstrom": [[8.173, 2.557, 10.049], [5.072, 6.774, 6.533], [5.547, 6.122, 10.042], [7.552, 4.724, 11.355], [1.26, 8.314, 11.894], [7.881, 7.636, 6.195], [1.552, 8.604, 6.538], [4.952, 8.624, 10.338], [4.072, 5.444, 9.909], [4.148, 9.952, 6.37], [7.768, 9.592, 11.124], [3.097, 6.384, 10.858], [2.979, 3.093, 6.44], [3.405, 1.943, 12.582], [3.766, 5.393, 8.262], [9.77, 1.144, 8.627], [4.413, 2.364, 6.671], [4.846, 9.968, 11.232], [8.202, 1.289, 9.031], [4.019, 3.93, 10.549], [1.189, 4.68, 8.022], [5.832, 3.13, 6.363], [1.246, 0.376, 12.16], [2.469, 7.542, 7.402], [9.342, 5.638, 5.474], [1.583, 6.844, 11.262], [2.66, 0.535, 12.959], [9.357, 4.074, 5.921], [6.7, 7.83, 8.387], [0.802, 9.751, 7.402], [0.886, 6.79, 9.824], [0.252, 5.694, 8.883], [4.373, 0.968, 5.823], [9.897, 6.681, 7.882], [2.63, 5.498, 5.939], [7.434, 8.025, 10.825], [3.447, 0.871, 8.824], [4.569, 4.176, 15.457], [0.582, 9.795, 9.914], [3.7, 4.523, 13.046], [9.229, 10.637, 19.33], [7.42, 2.819, 6.643], [1.883, 1.278, 8.641], [4.313, 6.742, 14.382], [0.444, 3.66, 5.833], [4.423, 2.023, 8.26], [1.805, 4.212, 6.565], [0.62, 0.262, 8.641], [6.378, 10.211, 11.813], [3.784, 10.035, 7.963], [9.432, 7.019, 6.342], [6.34, 7.835, 6.81], [3.826, 9.855, 12.532], [9.754, 4.732, 9.724], [6.156, 7.608, 9.899], [0.838, 5.867, 12.294], [8.34, 2.939, 5.235], [7.462, 1.465, 7.576], [0.877, 4.026, 14.11], [4.037, 0.556, 10.316], [3.27, 3.45, 11.944], [8.781, 3.92, 10.698], [0.64, 4.289, 12.567], [3.541, 6.37, 6.988], [8.438, 3.956, 7.319], [7.742, 10.424, 9.72], [2.795, 9.296, 5.665], [4.644, 5.191, 14.201], [5.598, 9.187, 6.245], [9.268, 9.694, 11.8], [0.24, 7.899, 5.799], [0.403, 9.657, 11.5], [7.694, 3.807, 22.869], [2.206, 7.876, 16.128], [7.644, 7.457, 20.757], [0.74, 6.525, 18.048], [7.693, 10.808, 22.869], [3.855, 2.053, 23.366], [6.113, 3.911, 19.566], [1.19, 7.302, 24.461], [7.737, 2.055, 24.826], [10.222, 7.304, 23.067], [10.221, 3.804, 23.069], [2.358, 3.829, 20.676], [2.484, 5.553, 24.837], [1.19, 3.802, 24.462], [0.993, 8.899, 20.342], [8.93, 3.611, 19.312], [8.988, 1.984, 21.208], [7.737, 5.555, 24.824], [6.444, 3.802, 24.456], [8.894, 9.09, 21.255], [9.107, 5.553, 23.353], [7.568, 3.63, 20.766], [10.021, 5.34, 19.229], [7.662, 10.842, 20.77], [0.044, 2.053, 24.882], [5.324, 10.256, 15.369], [4.194, 10.736, 19.522], [5.298, 2.052, 24.887], [3.69, 2.142, 21.191], [6.39, 1.916, 21.192], [1.19, 10.802, 24.462], [0.043, 5.554, 24.883], [2.444, 7.306, 22.88], [3.448, 5.567, 21.216], [3.558, 3.467, 16.984], [8.551, 5.555, 21.035], [0.085, 3.101, 15.644], [10.22, 10.802, 23.07], [3.307, 10.043, 16.874], [8.41, 6.46, 13.258], [4.968, 10.803, 23.074], [6.444, 7.302, 24.455], [2.485, 2.056, 24.838], [5.297, 9.052, 24.887], [2.508, 10.89, 20.61], [9.107, 2.053, 23.354], [1.449, 0.761, 18.936], [2.442, 3.807, 22.878], [7.695, 7.307, 22.868], [2.26, 7.177, 20.83], [4.817, 1.846, 17.383], [2.485, 9.055, 24.835], [3.856, 9.052, 23.364], [6.412, 9.28, 20.772], [4.921, 8.662, 19.565], [5.297, 5.552, 24.886], [7.736, 9.054, 24.823], [10.448, 1.354, 15.045], [10.417, 2.051, 19.576], [5.112, 2.182, 19.583], [0.043, 9.052, 24.884], [4.968, 3.803, 23.074], [6.024, 7.019, 19.797], [6.444, 10.802, 24.456], [9.108, 9.053, 23.353], [7.893, 10.7, 16.516], [7.049, 5.672, 16.62], [0.12, 9.161, 17.781], [4.969, 7.302, 23.072], [3.855, 5.552, 23.365], [2.442, 10.809, 22.879], [3.527, 3.456, 19.039], [8.124, 1.39, 17.519], [7.834, 5.005, 13.134], [6.986, 1.161, 18.91], [3.514, 8.924, 21.202], [8.013, 4.455, 16.307], [9.135, 7.471, 19.282], [3.758, 8.774, 14.786], [10.075, 9.025, 19.315], [5.665, 9.278, 17.818], [2.961, 5.423, 17.123], [1.232, 2.07, 21.09], [1.188, 10.842, 16.552], [6.194, 5.021, 13.641], [2.424, 10.585, 14.475], [0.912, 3.808, 19.184], [1.885, 2.601, 16.468], [3.154, 7.547, 18.946], [1.685, 3.538, 11.589], [9.892, 1.819, 17.497], [2.27, 6.893, 17.484], [7.43, 2.844, 16.788], [0.868, 5.751, 20.722], [9.634, 3.768, 12.127], [8.578, 4.118, 14.635], [4.896, 10.568, 16.944], [9.581, 4.644, 17.044]]}, "notes_on_the_results": {"known_limit": "Where our DFT code holds a lanthanide's 4f shell in the core, it uses pslibrary's PAW files with an added f projector. That projector was set by agreement with VASP, so a repeat in VASP isn't wholly independent. "}, "run_times": ["melt and quench of 2 cells with the learned potential PET-MAD, 64 runs (170 atoms): 2,067 to 5,485 s each on 4 vCPUs (AMD EPYC, Intel Xeon).", "r²SCAN relaxation in our DFT code, 127 runs (170 atoms): 118 to 1,572 s each on 16 vCPUs (AMD EPYC, Intel Xeon).", "HSE06 single point in our DFT code, 4 runs (170 atoms): 917 to 1,765 s each on 16 vCPUs (AMD EPYC, Intel Xeon)."]}